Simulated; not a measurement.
{"material": "amorphous Sb₂₇As₂₂Sn₁₅Te₃₆", "nominal_atomic_percent": {"As": 22.0, "Sb": 27.0, "Sn": 15.0, "Te": 36.0}, "how_its_cells_were_made": "A learned potential (a NEP) cooled 6 melts of about 100 atoms (starting temperature 1200 K) at 0.7 to 2.1 K/ps, under 0.3 GPa, and another, PET-MAD, annealed them. VASP, in r²SCAN+rVV10 without spin, then relaxed each glass's atoms and volume at 0 K. The melts were cooled under a load, which was chosen to bring six trial glasses near their measured densities. So fast a quench leaves more disorder than a real glass has, and the composition may really crystallise or unmix.", "cell": "Number 4 of 6. One cell's values scatter about the glass's.", "atoms_in_the_cell": {"As": 22, "Sb": 28, "Sn": 15, "Te": 37}, "structure": {"method": "A learned potential's quench, last relaxed in r²SCAN+rVV10 by our DFT code.", "cubic_cell_side_angstrom": 14.855, "positions_angstrom": {"As": [[8.78, 8.05, 2.43], [14.63, 11.27, 5.1], [11.13, 1.83, 7.6], [10.88, 3.41, 5.75], [13.54, 12.51, 1.35], [3.85, 11.19, 10.52], [2.07, 10.69, 5.77], [14.25, 14.51, 0.07], [13.25, 11.35, 10.59], [9.88, 3.18, 9.25], [1.51, 10.87, 9.86], [10.12, 9.78, 1.37], [14.72, 9.4, 11.06], [5.37, 9.31, 9.97], [5.12, 11.57, 6.82], [4.33, 7.21, 10.79], [12.75, 1.38, 0.81], [8.42, 2.53, 13.39], [9.95, 13.17, 0.03], [4.61, 9.33, 7.66], [2.86, 12.53, 7.28], [7.42, 1.58, 11.39]], "Sb": [[13.41, 13.69, 12.44], [10.92, 11.0, 3.65], [11.35, 13.59, 2.37], [0.24, 10.02, 13.65], [4.82, 1.6, 1.57], [0.34, 13.28, 3.34], [14.01, 6.12, 11.63], [8.49, 2.67, 4.67], [12.6, 2.31, 3.87], [7.95, 11.3, 0.86], [4.19, 11.23, 13.18], [7.46, 7.1, 0.25], [6.72, 6.09, 11.71], [11.75, 11.67, 13.66], [7.12, 3.33, 0.76], [13.64, 7.27, 5.4], [7.55, 3.6, 8.09], [14.16, 9.27, 3.4], [5.44, 14.79, 12.23], [1.82, 8.97, 7.86], [2.12, 8.62, 3.19], [1.56, 6.74, 1.04], [4.9, 4.58, 14.16], [1.83, 3.9, 3.89], [5.87, 3.63, 10.44], [8.25, 7.9, 10.02], [4.63, 12.33, 2.95], [9.84, 4.71, 11.98]], "Sn": [[10.32, 5.94, 3.33], [5.63, 0.76, 5.04], [13.15, 2.21, 10.03], [10.5, 0.89, 14.13], [10.84, 8.6, 13.51], [13.67, 11.77, 7.85], [1.6, 14.21, 10.64], [9.73, 0.03, 6.02], [0.11, 3.09, 0.19], [1.98, 3.6, 10.24], [11.05, 5.48, 7.88], [5.14, 7.04, 6.12], [7.23, 9.23, 4.41], [2.11, 1.83, 7.34], [6.86, 12.46, 8.67]], "Te": [[10.72, 11.05, 11.05], [7.57, 5.27, 4.0], [13.6, 7.8, 14.55], [14.8, 3.26, 5.93], [10.95, 7.2, 10.61], [2.85, 14.44, 5.45], [14.45, 4.95, 9.04], [0.49, 1.65, 11.99], [4.13, 0.32, 9.72], [1.68, 5.37, 12.62], [10.01, 5.9, 14.65], [4.0, 5.82, 8.57], [3.53, 2.08, 13.92], [5.46, 9.73, 2.08], [7.22, 0.22, 7.65], [14.44, 5.16, 2.42], [10.81, 7.79, 5.52], [5.93, 13.93, 0.91], [2.08, 13.11, 13.34], [2.22, 11.78, 1.64], [7.6, 9.33, 13.36], [9.93, 2.08, 2.36], [4.41, 3.23, 5.8], [2.12, 6.81, 5.41], [7.32, 12.65, 11.41], [14.67, 14.72, 8.43], [10.87, 12.32, 6.93], [11.17, 0.22, 11.45], [2.83, 8.78, 13.56], [12.49, 3.86, 12.72], [8.24, 11.95, 3.88], [8.05, 6.4, 7.6], [8.79, 10.61, 7.7], [13.63, 8.76, 7.81], [4.01, 5.42, 1.87], [1.35, 1.5, 2.37], [12.85, 14.62, 5.08]]}}, "density": {"method": "The volume that VASP's r²SCAN+rVV10 gave after the learned potential's quench.", "known_error": "It was about 4% under the measured density in 32 chalcogenide glasses and films.", "g_per_cm3": 5.86}, "thermal_conductivity": {"method": "Calculated by the harmonic theory of Allen and Feldman, in r²SCAN+rVV10 without spin, by our plane-wave PAW DFT code. That relaxed the cell's atoms again at its volume, to 0.003 eV/Å, and found its force constants by perturbation theory, at 300 eV and Γ. They were interpolated to 4×4×4 wavevectors. The long-ranged forces of the Born charges are left out in this cell, where the filled and empty levels at that k-point, which may be a defect's, lie within 0.5 eV, and the levels there are smeared by 0.05 eV. A mode's diffusivity sums its couplings to the others by the heat flux, and we gave that sum's delta function a Gaussian's standard deviation of 0.29 meV, which is four spacings of the lower half of the modes. The modes have Bose–Einstein statistics, and the structure is frozen at every temperature. Anharmonicity, the long free paths of sound waves, any electrons' heat and a film's interfaces are left out.", "known_error": "It usually reads low, and it failed its check on changes. For about 35 chalcogenide glasses and films at room temperature, it gave a median of about 0.75 of the measured value, and 0.6 to 1.15 for eight in ten. Most bulk selenides read about 0.7, as did Ge₂Sb₂Te₅, the best-measured film, while one laboratory's films and two Te-rich glasses mostly read high. It followed the changes among bulk Ge–Ga–Se glasses, but among like tellurides it did worse than assuming none. Other temperatures are unchecked, and many such glasses soften or crystallise below 600 K.", "cautions": ["Some of these results are doubtful; see the notes after them."], "at_300_k_w_per_m_k": 0.16, "along_x_y_and_z_at_300_k_w_per_m_k": [0.157, 0.164, 0.161], "by_temperature_w_per_m_k": {"100 K": 0.151, "150 K": 0.157, "200 K": 0.159, "250 K": 0.16, "300 K": 0.16, "400 K": 0.161, "500 K": 0.161, "600 K": 0.161}, "notes_on_the_results": {"cautions": ["In this cell, some interpolated modes away from Γ are imaginary, and are left out."]}}, "notes_on_the_results": {"remarks": ["3 of the 6 melts showed Bragg peaks at first, and ended amorphous only when cooled again, faster."]}, "run_times": ["r²SCAN+rVV10 relaxation, perturbation theory and Allen–Feldman sums in our DFT code (102 atoms): 2,986 s on 16 vCPUs (AMD EPYC)."]}